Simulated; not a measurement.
{"reaction": "Cu(iPr-amd) + H2O → Cu(OH) + HiPr-amd", "what": "Exchange of iPr-amd in (N,N'-diisopropylacetamidinato)copper with H2O, in the gas", "ligands": {"iPr-amd": "N,N'-diisopropylacetamidinato", "OH": "hydroxo"}, "about": "Each species is calculated as one uncharged molecule in vacuum, in its lowest form found, whatever its form in a real solid, liquid or vapour. Molecules are chosen to fill series, and some have never been made.", "series": ["Exchange of iPr-amd in M(iPr-amd) with H2O, in the gas", "Exchange of X in CuX with H2O, in the gas"], "method": {"program": "The DFT code, in Gaussian basis sets, with all electrons and scalar relativity (X2C).", "structures": "Shapes, conformers and spins were searched with the learned potential OrbMol-v2. The lowest few of each spin were then relaxed in PBE0-D3(BJ), which also gave the harmonic vibrations. That used x2c-TZVPPall on C and H, and the energies' basis on other atoms.", "energies": "Single points on those structures, each with a search for lower electronic states, in x2c-TZVPPall (quadruple zeta from K on) with added diffuse functions, and with no counterpoise correction. Open shells are unrestricted, and so is a singlet where that lowers it. Each species has the spin that is lowest in ωB97M-V, which is the main method. ωB97M(2) is a double hybrid. Its second-order term can fail badly for a partly filled d shell, above all in the first row.", "CCSD(T)": "On restricted Hartree–Fock orbitals, in x2c-TZVPPall, plus MP2's change on going to x2c-QZVPPall with added diffuse functions. Hf to Hg instead have cc-pwCVTZ-PP and cc-pwCVQZ-PP, with core potentials. The valence is correlated, with any shells just under it, and the rest is frozen. It isn't extrapolated to a complete basis.", "thermal_terms": "An ideal gas at 1 bar, of rigid rotors with PBE0-D3(BJ)'s unscaled harmonic vibrations. The entropy of modes under about 100 cm⁻¹ is damped by Grimme's formula. Only one conformer counts, so entropies and free energies of floppy molecules are rough. All the methods share these terms, and the spin–orbit shift.", "charges_and_bond_orders": "Intrinsic charges and spin populations come from the DFT code's own form of intrinsic atomic orbitals, and bond orders are Wiberg–Mayer indices in similar orbitals.", "spin_orbit_coupling": "Only degenerate radicals' first-order lowering is counted, from their PBE0 orbitals, or for a free atom from the DFT code's built-in PBE atom."}, "check_against_measurements": "This reaction counts as unchecked, as the check had too few cases like it. On 30 measured exchange enthalpies (nearly all the mean, per ligand, of replacing all of a centre's halides, methyls or hydrides with HF or water), ωB97M-V is off by a mean of 5 kJ/mol (11%), and passes the marks that were set beforehand.", "check_of_the_search": "Of 139 random reactions that were searched again, with 2.5 times the effort and other random starts, 0 of 263 species and 2 of 32 saddles came out over 4 kJ/mol lower. The largest fall in a barrier was 41 kJ/mol (13%). The reaction enthalpies moved by a mean of 0.1 kJ/mol (0.04%). That leaves out 1 whose repeat hadn't ended.", "doubts": ["Some of these results are doubtful; see the notes after them."], "products_less_reactants": {"enthalpy_at_298_K_kJ_per_mol": {"ωB97M-V": 45.3, "PBE0-D3(BJ)": 47.6, "r²SCAN-D4": 43.8, "ωB97M(2)": 54.6, "CCSD(T)": 70.6}, "agreement": "The 5 values agree on its sign. They span 27 kJ/mol, or 59% of ωB97M-V's.", "its_parts_kJ_per_mol": {"ωB97M-V electronic energy": 42.2, "spin–orbit shift": 0.0, "PBE0-D3(BJ) zero-point energy": 6.3, "heating to 298 K": -3.3}, "PBE0-D3(BJ)_entropy_at_298_K_J_per_mol_K": 28, "ωB97M-V_Gibbs_energy_at_1_bar_kJ_per_mol": {"298 K": 37, "500 K": 31, "700 K": 24}, "D3(BJ)_dispersion's_part_of_PBE0's_value_kJ_per_mol": 7.7}, "barrier": {"path": "One step, in the reactant's spin, in which one molecule of the co-reactant binds to the centre, and passes a hydrogen to the leaving ligand's donor atom. No other mechanism was searched, and one may be faster. Any complex of the two reactants isn't calculated here. Where a Lewis acid meets a base such as NH3 or H2O, the barrier from their complex can be higher by 100 kJ/mol or more.", "no_result": "In 32 tries the learned potential OrbMol-v2 found no saddle point that joins these reactants and products. That doesn't show that there is none."}, "species": [{"species": "Cu(iPr-amd)", "name": "(N,N'-diisopropylacetamidinato)copper", "formula": "C8H17CuN2", "spin": "singlet", "spins_tried": ["singlet", "triplet"], "starts_relaxed": {"by the learned potential": 38, "by DFT, until clearly higher": 3}, "in_PBE0-D3(BJ)": {"bonds_to_the_centre": [{"ligand": "iPr-amd", "count": 1, "binds": "by 2 of its 2 possible donor atoms", "distances_Å": {"Cu–N": [1.995, 2.003]}, "sum_of_those_bonds'_orders": 0.69, "ligand's_intrinsic_charge_e": -0.6}], "angles_degrees": {"N–Cu–N": [68]}, "centre's_charge_e": {"intrinsic": 0.6, "Bader": 0.56}, "dipole_moment_D": 0.06, "highest_filled_level_eV": -5.2, "orbital_gap_eV": 3.66, "zero_point_energy_kJ_per_mol": 638.2, "entropy_at_298_K_J_per_mol_K": 495, "strongest_harmonic_infrared_bands_[cm⁻¹,km/mol]": [[1353, 90], [1461, 129], [1556, 738], [3039, 112], [3117, 127]], "atoms_Å": "Cu 0.000 0.000 0.000; C 2.492 3.064 0.922; C 2.680 1.562 1.103; C 2.398 1.152 2.538; N 1.817 0.810 0.230; C 2.050 0.577 -1.053; C 3.333 0.939 -1.745; N 1.049 -0.004 -1.697; C 1.126 -0.472 -3.056; C 1.573 -1.929 -3.113; C -0.230 -0.299 -3.720; H 2.724 3.369 -0.100; H 1.452 3.332 1.123; H 3.132 3.631 1.603; H 3.734 1.321 0.899; H 2.557 0.080 2.670; H 1.358 1.373 2.790; H 3.042 1.690 3.236; H 3.143 1.698 -2.507; H 3.752 0.069 -2.251; H 4.074 1.328 -1.052; H 1.851 0.129 -3.622; H 1.626 -2.291 -4.143; H 0.863 -2.554 -2.564; H 2.554 -2.058 -2.652; H -0.212 -0.648 -4.754; H -0.533 0.749 -3.708; H -0.984 -0.874 -3.176"}}, {"species": "H2O", "name": "water", "formula": "H2O", "smiles": "O", "spin": "singlet"}, {"species": "Cu(OH)", "name": "hydroxocopper", "formula": "HCuO", "spin": "singlet", "spins_tried": ["singlet", "triplet"], "starts_relaxed": {"by the learned potential": 14, "by DFT, until clearly higher": 6}, "in_PBE0-D3(BJ)": {"bonds_to_the_centre": [{"ligand": "OH", "count": 1, "distances_Å": {"Cu–O": 1.763}, "bond_order": 0.73, "relaxed_force_constant_N_per_m": 310, "ligand's_intrinsic_charge_e": -0.61}], "centre's_charge_e": {"intrinsic": 0.61, "Bader": 0.56}, "dipole_moment_D": 3.79, "highest_filled_level_eV": -6.85, "orbital_gap_eV": 4.24, "zero_point_energy_kJ_per_mol": 31.8, "entropy_at_298_K_J_per_mol_K": 245, "strongest_harmonic_infrared_bands_[cm⁻¹,km/mol]": [[634, 40], [802, 72], [3876, 42]], "atoms_Å": "Cu 0.000 0.000 0.000; O -0.950 0.888 -1.190; H -0.386 1.514 -1.651"}}, {"species": "HiPr-amd", "name": "N,N'-diisopropylacetamidine", "formula": "C8H18N2", "smiles": "CC(=NC(C)C)NC(C)C", "spin": "singlet"}], "notes_on_the_results": {"doubts": ["ωB97M-V's reaction energy is 25 kJ/mol below CCSD(T)'s 68 (both electronic), so the main value is unsure.", "CCSD(T) is unsure for Cu(OH), whose T1 diagnostic is 0.041."]}, "run_times": ["search over shapes, conformers and spins, with the learned potential OrbMol-v2, 4 runs (3 to 28 atoms): 13 to 156 s each on 4 vCPUs (AMD EPYC).", "PBE0-D3(BJ) relaxations and vibrations, in the DFT code, 2 runs (28 atoms): 95 to 411 s each on 16 vCPUs (AMD EPYC).", "single points in four functionals, with PBE0's charges and bond orders, in the DFT code, 2 runs (28 atoms): 60 to 557 s each on 16 vCPUs (AMD EPYC).", "PBE0-D3(BJ) relaxations and vibrations, in the DFT code, 2 runs (3 atoms): 7 to 84 s each on 4 vCPUs (AMD EPYC).", "single points in four functionals, with PBE0's charges and bond orders, in the DFT code, 2 runs (3 atoms): 13 to 89 s each on 4 vCPUs (AMD EPYC).", "CCSD(T) in a triple-zeta basis, and MP2 in a quadruple-zeta one, in the DFT code, 2 runs (28 atoms): 29 to 54 s each on one H200.", "CCSD(T) in a triple-zeta basis, and MP2 in a quadruple-zeta one, in the DFT code, 2 runs (3 atoms): 3 to 12 s each on 4 vCPUs (AMD EPYC).", "search for the saddle point, with the learned potential OrbMol-v2 (31 atoms): 1,258 s on 4 vCPUs (AMD EPYC)."]}